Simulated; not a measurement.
{"formula": "KAgBeCl4", "space_group": "P2_1/m", "property": "Bader charges", "method": {"name": "r²SCAN+rVV10, with Bader's analysis of the density", "program": "our DFT code", "known_error": "In our tests on over 100 crystals, our DFT code's and VASP's mean charges of an element differed by 0.01 e in the median, and by about 0.3 e at most, in perchlorates, where our DFT code's match a calculation with all the electrons."}, "notes": ["A Bader charge is not an oxidation state: in a salt it's usually smaller, and in an alloy it also counts how the atoms share the space.", "Our own script averages the atoms' charges, and gives any maximum of the density on a bond between two like atoms of a non-metal or metalloid to those atoms.", "The remaining notes are on the crystal's structure and ground state.", "r²SCAN+rVV10 puts Cu's and Ag's filled d levels too high, so such a compound's gap is typically 1 to 2 eV too narrow, and can close."], "structure": {"cell": {"a": 6.2, "b": 6.68, "c": 8.131, "beta": 107.78}, "sites": [["K", "2e", 0.2282, 0.25, 0.429], ["Ag", "2e", 0.2806, 0.25, 0.9534], ["Be", "2e", 0.7089, 0.25, 0.8144], ["Cl", "2e", 0.8878, 0.25, 0.6428], ["Cl", "2e", 0.9157, 0.25, 0.0579], ["Cl", "4f", 0.502, 0.5088, 0.2286]], "relaxed_in": "r²SCAN+rVV10", "starting_structure": "a calculated one from the Alexandria database"}, "values": {"mean_charges_e": {"K": 0.87, "Ag": 0.64, "Be": 1.72, "Cl": -0.81}, "mean_basin_volumes_Å3": {"K": 20.9, "Ag": 19.4, "Be": 1.8, "Cl": 29.6}}, "ground_state": {"method": "r²SCAN+rVV10", "program": "our DFT code", "energy_above_hull_meV_per_atom": 12, "magnetic_order": "none"}, "run_times": {"this_property": ["Our DFT code, r²SCAN+rVV10 single point with Bader charges (14 atoms, 120 k-points): 13 s on 16 vCPUs (Intel Xeon)."]}}